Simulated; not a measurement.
{"formula": "TiAuGa", "space_group": "P6_3/mmc", "property": "Bader charges", "method": {"name": "r²SCAN, with Bader's analysis of the density", "program": "our DFT code", "known_error": "In our tests on over 100 crystals, our DFT code's and VASP's mean charges of an element differed by 0.01 e in the median, and by about 0.3 e at most, in perchlorates, where our DFT code's match a calculation with all the electrons."}, "notes": ["A Bader charge is not an oxidation state: in a salt it's usually smaller, and in an alloy it also counts how the atoms share the space.", "Our own script averages the atoms' charges, and gives any maximum of the density on a bond between two like atoms of a non-metal or metalloid to those atoms.", "Electrons between the atoms, as in an electride, count as an atom's unless the density has a maximum there.", "The values leave out spin–orbit coupling.", "The remaining notes are on the crystal's structure and ground state.", "r²SCAN can give a metal moments that are too large, or that the real one lacks, and can choose the wrong order."], "caution": "The crystal's structure or ground state is in some doubt; see the notes after the results.", "structure": {"cell": {"a": 4.385, "c": 5.915}, "sites": [["Ti", "2a", 0, 0, 0], ["Au", "2c", "1/3", "2/3", 0.25], ["Ga", "2d", "1/3", "2/3", 0.75]], "relaxed_in": "r²SCAN", "starting_structure": "a calculated one, made by putting other elements into a structure from the Materials Project or the Crystallography Open Database and relaxing it with the learned potential PET-OMat"}, "values": {"mean_charges_e": {"Ti": 1.34, "Au": -1.47, "Ga": 0.13}, "mean_basin_volumes_Å3": {"Ti": 11.2, "Au": 23.4, "Ga": 14.6}}, "ground_state": {"method": "r²SCAN", "program": "our DFT code", "energy_above_hull_meV_per_atom": 9, "magnetic_order": "antiferromagnetic"}, "notes_on_the_results": {"notes": ["The remaining notes are on the crystal's structure and ground state.", "The crystal lies 9 meV per atom above another structure of this formula, one from our own calculations in space group P6_3mc.", "A non-collinear magnetic order, of which none was calculated, is likely to be lower.", "In its magnetic order, a distortion strains the crystal by up to 0.3%, which is averaged out in the structure that is given."]}, "run_times": {"this_property": ["Our DFT code, r²SCAN single point with Bader charges (12 atoms, 648 k-points, spin-polarised): 47 s on 16 vCPUs (AMD EPYC)."]}}